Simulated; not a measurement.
{"material": "Pm-3m LaB₆(111) on P6₃/mmc Sr(0001)", "family": "joints between two conductors", "design": {"substrate": "Sr", "film": "LaB6", "fit": 1}, "method": "One abrupt interface between two stoichiometric slabs in vacuum, at 0 K, with the film strained to the substrate. Indices are on the axes of each space group's standard setting. Each crystal was relaxed beforehand in r²SCAN+rVV10 in VASP. The learned potential PET-MAD ranked its faces and endings, and with D3 chose the arrangement, and but for magnetic metals and some other magnets set the film's thinning and inner displacements and each slab's far face, which DFT holds as they are. r²SCAN+rVV10 in our DFT code (PAW, 480 eV, dipole correction) relaxed up to 6 Å on each side of the interface, and the same atoms of each slab alone, for up to three pairs of endings. The values are those of the pair with the highest work of separation less the cost of its two cuts, which is the potential's less what the bare slabs gain in DFT.", "check_against_measurements": {"summary": "The works were compared with published values for 30 pairs. The 6 pairs of solid elements, whose values rest on estimated surface energies, were 0.27 J/m² off (root mean square), but the 24 of a metal on a carbide, nitride or boride, mostly measured as liquid drops and then raised by 28% (the median by which the solid metals' calculated surface energies exceed their liquids' measured surface tensions), were 1.3 J/m² too high on average, and their differences hardly beat predicting none (1.15 against 1.26 J/m²). The work functions of 41 faces, nearly all of elements, were 0.31 eV off, and 0.11 eV too low on average. Works between other compounds, and the distance, are unchecked. About a fifth of the library was added after this comparison: most of its magnets, ordered alloys and semimetals, every crystal of over 24 atoms, and those with Pr, Nd or a noble gas.", "properties": {"work of separation": {"bar": "missed, with an error in a change of 1.18 J/m², against a bar of 0.45 and 1.44 for predicting no change", "least_change_taken_as_resolved": "1.45 J/m²"}, "contact potential": {"bar": "missed, with an error in a change of 0.41 eV, against a bar of 0.30 and 0.82 for predicting no change", "least_change_taken_as_resolved": "0.45 eV"}}}, "warnings": ["Nothing tests how far the two crystals would react in time, or whether this interface could be grown. Other faces, endings or oxygen contents can give very different values."], "caution": "Some of these results are doubtful; see the notes after them.", "substrate": {"formula": "Sr", "space_group": "P6_3/mmc", "lattice_lengths_A": [4.275, 4.275, 7.102], "face": "(0001)", "cells_in_the_ending": 1, "outer_planes_before_relaxing": "Sr, Sr at 3.6 Å", "bare_work_function_eV": 2.81}, "film": {"formula": "LaB6", "space_group": "Pm-3m", "lattice_lengths_A": [4.148, 4.148, 4.148], "face": "(111)", "cells_in_the_ending": 1, "outer_planes_before_relaxing": "B₃, La at 0.5 Å, B₃ at 1.0 Å, B₃ at 2.4 Å", "on_the_relaxed_bare_face": "each element's outermost atom lies at a depth of 0.0 Å for B and 0.5 Å for La", "note": "The lattice lengths are the unstrained crystal's, and the bare levels the strained film's.", "bare_work_function_eV": 4.05}, "fit": "4 cells of LaB₆(111) on 7 of Sr(0001), with [01-1] along [5-4-10], in 110.8 Å² and 168 atoms; the film is strained by −3.6% and −3.6% in the plane and +3.1% along its normal", "values": {"work_of_separation_J_per_m2": 1.4, "shortest_distance_across_A": 2.74, "contact_potential_eV": 1.25}, "standard_errors": {}, "definitions": {"work_of_separation_J_per_m2": "The energy to part the interface into two relaxed slabs, with the film still strained.", "shortest_distance_across_A": "The shortest distance between an atom of the substrate and one of the film.", "contact_potential_eV": "The film's work function less the substrate's, on the bare faces that join."}, "search": ["the learned potential PET-MAD, with D3's dispersion, relaxed 32 placings, and has a work of separation of 1.45 J/m² for this one", "Sr ends, before relaxing and in one cell of its face, in Sr, Sr at 3.6 Å", "LaB₆ ends, before relaxing and in one cell of its face, in B₃, La at 0.5 Å, B₃ at 1.0 Å, B₃ at 2.4 Å"], "other_endings": [], "bonding": "shortest distance across 2.74 Å (B–Sr, the film's atom first); contacts within 1.17 times their covalent radii and 0.7 Å of both atoms' shortest: B–Sr 27.1 per nm² at 2.74–3.13 Å", "structure": {"cell_A": [[-2.138, 11.108, 0.0], [-8.551, -7.405, 0.0], [0.0, 0.0, 38.4]], "symbols": "Sr Sr Sr Sr Sr Sr Sr Sr Sr Sr Sr Sr Sr Sr Sr Sr Sr Sr Sr Sr Sr Sr Sr Sr Sr Sr Sr Sr B B B La B B B B B B La B B B B B B La B B B B B B La B B B B B B La B B B B B B La B B B B B B La B B B B B B La B B B B B B La B B B B B B La B B B B B B La B B B B B B La B B B B B B La B B B B B B La B B B B B B La B B B B B B La B B B B B B La B B B B B B La B B B B B B La B B B B B B La B B B", "substrate_atoms": 28, "positions_from_the_learned_potential_A": [[-6.4, -1.23, 7.43], [-4.27, -2.46, 10.88], [-6.55, -1.28, 14.4], [-5.67, -3.22, 18.52], [-8.54, 2.47, 7.43], [-6.41, 1.24, 10.88], [-8.39, 2.47, 14.29], [-4.59, 0.11, 17.59], [-4.27, 2.47, 7.43], [-2.13, 1.24, 10.88], [-4.15, 2.65, 14.59], [-1.17, 0.81, 18.55], [-6.4, 6.17, 7.43], [-4.27, 4.95, 10.88], [-6.52, 6.19, 14.34], [-4.56, 5.9, 17.74], [-8.54, -4.93, 7.43], [-8.54, 4.95, 10.88], [-8.5, -5.06, 14.39], [-6.77, 2.85, 18.52], [-2.13, 6.17, 7.43], [-8.54, -2.46, 10.88], [-2.16, 6.23, 14.2], [-9.34, -2.88, 17.67], [-2.13, -1.23, 7.43], [-2.13, 8.65, 10.88], [-2.13, -1.29, 14.53], [-10.13, 1.18, 17.68], [-7.57, -6.19, 30.96], [-2.86, 2.55, 30.97], [-2.09, -1.44, 30.97], [-4.53, 0.15, 30.53], [-0.37, 0.96, 30.14], [-1.96, 1.51, 30.14], [-1.64, -0.15, 30.14], [-2.29, 0.59, 28.67], [-0.68, 0.03, 28.66], [-1.0, 1.71, 28.67], [-4.53, 8.8, 28.16], [-3.55, 0.35, 27.64], [-5.18, 0.91, 27.64], [-4.85, -0.78, 27.64], [-5.51, -0.04, 26.2], [-3.87, -0.59, 26.2], [-4.21, 1.1, 26.2], [-1.32, 0.77, 25.68], [-6.75, -0.27, 25.15], [-3.04, -1.55, 25.15], [-3.79, 2.3, 25.15], [-7.65, -6.2, 23.72], [-2.81, 2.49, 23.71], [-2.07, -1.37, 23.71], [-4.53, 0.16, 23.05], [-0.36, 0.96, 22.69], [-1.97, 1.52, 22.68], [-1.65, -0.16, 22.69], [-2.3, 0.59, 21.22], [-0.67, 0.03, 21.23], [-1.0, 1.71, 21.22], [-4.52, 8.79, 20.81], [-3.59, 0.33, 20.25], [-5.16, 0.88, 20.25], [-4.85, -0.75, 20.25], [-4.36, 3.07, 30.96], [-8.2, 4.4, 30.97], [-7.43, 0.41, 30.97], [-9.87, 2.01, 30.53], [-5.71, 2.81, 30.14], [-7.3, 3.36, 30.14], [-6.98, 1.71, 30.14], [-7.64, 2.44, 28.67], [-6.02, 1.88, 28.66], [-6.34, 3.56, 28.67], [-7.73, -0.46, 28.16], [-8.9, 2.2, 27.64], [-1.98, 10.16, 27.64], [-1.65, 8.47, 27.64], [-2.3, 9.22, 26.2], [-9.21, 1.26, 26.2], [-9.55, 2.95, 26.2], [-6.67, 2.63, 25.68], [-3.56, 8.99, 25.15], [-8.37, 0.3, 25.15], [-9.13, 4.16, 25.15], [-4.44, 3.06, 23.71], [-8.16, 4.34, 23.72], [-7.4, 0.48, 23.71], [-9.87, 2.01, 23.1], [-5.7, 2.81, 22.68], [-7.32, 3.37, 22.69], [-6.99, 1.69, 22.68], [-7.64, 2.44, 21.22], [-6.02, 1.88, 21.21], [-6.35, 3.57, 21.23], [-7.74, -0.46, 20.79], [-8.94, 2.17, 20.26], [-1.95, 10.12, 20.28], [-10.18, 1.13, 20.4], [-8.64, -0.63, 30.96], [-3.93, 8.1, 30.97], [-3.16, 4.11, 30.97], [-5.6, 5.71, 30.53], [-1.43, 6.51, 30.14], [-3.03, 7.06, 30.14], [-2.71, 5.41, 30.14], [-3.36, 6.14, 28.67], [-1.75, 5.58, 28.66], [-2.07, 7.26, 28.67], [-3.46, 3.24, 28.16], [-4.62, 5.9, 27.64], [-6.25, 6.46, 27.64], [-5.92, 4.77, 27.64], [-6.57, 5.51, 26.2], [-4.94, 4.96, 26.2], [-5.28, 6.66, 26.2], [-2.39, 6.33, 25.68], [-7.83, 5.28, 25.15], [-4.11, 3.99, 25.16], [-4.86, 7.87, 25.16], [-8.71, -0.64, 23.73], [-3.88, 8.05, 23.73], [-3.14, 4.18, 23.73], [-5.6, 5.71, 23.1], [-1.42, 6.52, 22.74], [-3.03, 7.08, 22.74], [-2.71, 5.4, 22.74], [-3.35, 6.15, 21.28], [-1.74, 5.59, 21.28], [-2.07, 7.26, 21.28], [-3.46, 3.26, 20.81], [-4.68, 5.89, 20.43], [-6.19, 6.44, 20.29], [-5.88, 4.82, 20.29], [-3.29, -2.49, 30.96], [-7.13, -1.15, 30.97], [-6.36, -5.15, 30.97], [-8.81, -3.55, 30.53], [-4.64, -2.74, 30.14], [-6.23, -2.19, 30.14], [-5.92, -3.85, 30.14], [-6.57, -3.11, 28.67], [-4.95, -3.67, 28.66], [-5.27, -2.0, 28.67], [-8.8, 5.1, 28.16], [-7.83, -3.36, 27.64], [-0.91, 4.61, 27.64], [-0.58, 2.92, 27.64], [-1.23, 3.66, 26.2], [-8.14, -4.3, 26.2], [-8.48, -2.6, 26.2], [-5.6, -2.93, 25.68], [-2.48, 3.42, 25.15], [-7.31, -5.26, 25.15], [-8.05, -1.4, 25.16], [-3.37, -2.49, 23.71], [-7.08, -1.21, 23.71], [-6.34, -5.07, 23.72], [-8.8, -3.55, 23.09], [-4.63, -2.74, 22.68], [-6.25, -2.18, 22.68], [-5.92, -3.86, 22.69], [-6.57, -3.12, 21.22], [-4.95, -3.68, 21.23], [-5.28, -2.0, 21.21], [-8.81, 5.09, 20.88], [-7.88, -3.35, 20.27], [-9.42, -2.84, 20.4], [-0.58, 2.98, 20.28]], "relaxed_positions_A": [[-6.4, -1.23, 7.43], [-4.27, -2.46, 10.88], [-6.62, -1.24, 14.44], [-5.63, -3.2, 18.51], [-8.54, 2.47, 7.43], [-6.41, 1.24, 10.88], [-8.37, 2.5, 14.32], [-4.56, 0.16, 17.54], [-4.27, 2.47, 7.43], [-2.13, 1.24, 10.88], [-4.17, 2.67, 14.51], [-1.1, 0.81, 18.53], [-6.4, 6.17, 7.43], [-4.27, 4.95, 10.88], [-6.58, 6.27, 14.32], [-4.57, 5.87, 17.68], [-8.54, -4.93, 7.43], [-8.54, 4.95, 10.88], [-8.56, -5.14, 14.39], [-6.8, 2.84, 18.52], [-2.13, 6.17, 7.43], [-8.54, -2.46, 10.88], [-2.18, 6.24, 14.17], [-9.29, -2.87, 17.63], [-2.13, -1.23, 7.43], [-2.13, 8.65, 10.88], [-2.18, -1.34, 14.53], [-10.11, 1.19, 17.63], [-7.56, -6.19, 31.0], [-2.85, 2.55, 31.01], [-2.08, -1.45, 31.01], [-4.52, 0.15, 30.57], [-0.36, 0.96, 30.18], [-1.95, 1.51, 30.18], [-1.63, -0.15, 30.18], [-2.28, 0.59, 28.7], [-0.67, 0.03, 28.7], [-0.99, 1.7, 28.7], [-4.52, 8.8, 28.19], [-3.54, 0.34, 27.68], [-5.17, 0.91, 27.67], [-4.85, -0.79, 27.68], [-5.5, -0.04, 26.23], [-3.86, -0.6, 26.23], [-4.2, 1.1, 26.23], [-1.31, 0.77, 25.72], [-6.74, -0.28, 25.19], [-3.04, -1.55, 25.19], [-3.78, 2.29, 25.19], [-7.64, -6.21, 23.76], [-2.8, 2.48, 23.76], [-2.05, -1.37, 23.76], [-4.52, 0.15, 23.09], [-0.34, 0.96, 22.72], [-1.97, 1.52, 22.71], [-1.64, -0.17, 22.72], [-2.3, 0.57, 21.25], [-0.65, 0.01, 21.27], [-0.98, 1.72, 21.27], [-4.52, 8.79, 20.85], [-3.57, 0.33, 20.25], [-5.15, 0.88, 20.24], [-4.84, -0.75, 20.26], [-4.35, 3.07, 31.0], [-8.19, 4.4, 31.01], [-7.42, 0.4, 31.01], [-9.87, 2.0, 30.57], [-5.7, 2.81, 30.18], [-7.29, 3.36, 30.18], [-6.98, 1.7, 30.18], [-7.63, 2.44, 28.7], [-6.01, 1.88, 28.7], [-6.34, 3.55, 28.7], [-7.72, -0.46, 28.19], [-8.89, 2.2, 27.68], [-1.97, 10.16, 27.67], [-1.64, 8.47, 27.68], [-2.29, 9.21, 26.23], [-9.2, 1.26, 26.23], [-9.54, 2.95, 26.23], [-6.66, 2.62, 25.72], [-3.54, 8.98, 25.19], [-8.37, 0.3, 25.19], [-9.12, 4.15, 25.19], [-4.44, 3.05, 23.76], [-8.14, 4.33, 23.76], [-7.4, 0.48, 23.76], [-9.86, 2.01, 23.17], [-5.68, 2.81, 22.71], [-7.31, 3.37, 22.72], [-6.98, 1.68, 22.71], [-7.65, 2.43, 21.26], [-6.0, 1.86, 21.25], [-6.33, 3.57, 21.27], [-7.72, -0.47, 20.84], [-8.93, 2.17, 20.27], [-1.95, 10.12, 20.28], [-10.17, 1.13, 20.4], [-8.63, -0.64, 31.0], [-3.92, 8.1, 31.01], [-3.15, 4.11, 31.01], [-5.59, 5.71, 30.57], [-1.43, 6.51, 30.18], [-3.02, 7.06, 30.18], [-2.7, 5.41, 30.18], [-3.35, 6.14, 28.7], [-1.74, 5.58, 28.7], [-2.06, 7.26, 28.7], [-3.45, 3.24, 28.19], [-4.61, 5.9, 27.68], [-6.24, 6.46, 27.67], [-5.91, 4.77, 27.68], [-6.57, 5.51, 26.23], [-4.93, 4.96, 26.23], [-5.27, 6.65, 26.23], [-2.38, 6.33, 25.72], [-7.81, 5.28, 25.19], [-4.1, 3.99, 25.19], [-4.85, 7.85, 25.19], [-8.71, -0.65, 23.76], [-3.87, 8.04, 23.76], [-3.12, 4.18, 23.77], [-5.6, 5.71, 23.18], [-1.4, 6.51, 22.73], [-3.03, 7.08, 22.73], [-2.71, 5.38, 22.73], [-3.36, 6.13, 21.29], [-1.73, 5.56, 21.29], [-2.06, 7.27, 21.29], [-3.45, 3.24, 20.85], [-4.68, 5.88, 20.41], [-6.2, 6.42, 20.29], [-5.89, 4.81, 20.29], [-3.28, -2.49, 31.0], [-7.12, -1.16, 31.01], [-6.35, -5.15, 31.01], [-8.8, -3.55, 30.57], [-4.63, -2.75, 30.18], [-6.23, -2.2, 30.18], [-5.91, -3.85, 30.18], [-6.56, -3.12, 28.7], [-4.94, -3.68, 28.7], [-5.27, -2.0, 28.7], [-8.79, 5.09, 28.19], [-7.82, -3.36, 27.68], [-0.9, 4.61, 27.67], [-0.57, 2.92, 27.68], [-1.22, 3.66, 26.23], [-8.14, -4.3, 26.23], [-8.47, -2.6, 26.23], [-5.59, -2.93, 25.72], [-2.47, 3.42, 25.19], [-7.31, -5.26, 25.19], [-8.05, -1.41, 25.19], [-3.37, -2.5, 23.76], [-7.07, -1.22, 23.75], [-6.33, -5.07, 23.77], [-8.79, -3.55, 23.16], [-4.61, -2.74, 22.71], [-6.24, -2.18, 22.71], [-5.92, -3.87, 22.72], [-6.58, -3.13, 21.26], [-4.94, -3.7, 21.27], [-5.26, -1.99, 21.25], [-8.8, 5.09, 20.94], [-7.86, -3.36, 20.26], [-9.41, -2.85, 20.39], [-0.56, 2.96, 20.28]], "largest_force_eV_per_A": 0.034}, "notes_on_the_results": {"warnings": ["The joined cell has rearranged, moving an atom of Sr in Sr by 2.8 Å, and another search could end elsewhere.", "Alone, the slab of Sr has rearranged, moving an atom of Sr by 2.5 Å, much as in the joined cell. Its bare levels are that slab's, and the work is measured against it."]}, "run_times": ["structure search with the learned potential PET-MAD and D3 (168 atoms): 538 s on 16 vCPUs (AMD EPYC).", "r²SCAN+rVV10 relaxation of a slab in our DFT code, 2 runs (140 to 168 atoms): 168 to 817 s each on 16 vCPUs (Intel Xeon).", "r²SCAN+rVV10 single point of a slab in our DFT code, 2 runs (140 to 168 atoms): 58 to 396 s each on 16 vCPUs (AMD EPYC, Intel Xeon).", "r²SCAN+rVV10 relaxation of a slab in our DFT code (28 atoms): 92 s on 16 vCPUs (Intel Xeon).", "r²SCAN+rVV10 single point of a slab in our DFT code (28 atoms): 159 s on 16 vCPUs (Intel Xeon)."]}